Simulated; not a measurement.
{"formula": "BiGa2S4", "space_group": "P4/nnc", "property": "barrier to an ion's migration", "of": {"ion": "S", "charge": -2, "mechanism": "vacancy", "path": "the easiest"}, "method": {"name": "r²SCAN in a supercell, on paths from nudged elastic bands in the learned potential PET-MAD", "program": "The DFT code, with UPET 0.3.1 and ASE 3.30 for the paths", "known_error": "For doubly charged ions in crystals without moments we have compared only four barriers with measurements, which plain r²SCAN missed by 0.1 to 0.3 eV, three of them too low."}, "notes": ["The barrier is the least energy, above the lowest form of one isolated vacancy, at which the hops that were found join into an endless path. The energy to make the vacancy, its binding to other defects, and zero-point motion are left out.", "The supercell has 56 atoms and repeats every 10.7 Å, with the crystal's lattice held. The vacancy is made by removing S²⁻, against a uniform background charge, so no polaron goes with it.", "The potential's own values come from structures that the learned potential PET-MAD relaxed and DFT didn't. The potential was trained on r²SCAN, and has no notion of charge.", "Within one search, any second potential only recalculates the energies, with no atom moved, and its figures aren't given here.", "Fixed settings of the search for hops, unless a run says otherwise: BFGS relaxes the defect's forms to 0.015 eV/Å or for 150 steps, whichever comes first. A band starts with 5 to 9 images between its ends, and has springs of 1 eV/Å² and the improved tangent. FIRE moves it to 0.3 eV/Å or for 25 steps, and then, with its top image climbing and looser limits for the others, to 0.04 eV/Å or for 80 steps. A band that passes a resting place is split there. A top image that hasn't settled is then moved on its own, by BFGS. A hop is given up if its ends relax to other places, if over 0.12 eV/Å is left on its top image, or if an atom jumps over 2.2 Å between images. In a larger cell BFGS relaxes each form and saddle to 0.01 eV/Å or for 110 steps, with a saddle kept from moving along its band. Any band still running 120 minutes into the search is stopped, and so is any relaxation at 180 minutes.", "Fixed settings of DFT's correction of a hop: it takes up to 10 quasi-Newton steps, which start from the potential's force constants and move no atom over 0.2 Å. They end once the next is predicted to change the energy by under 0.02 eV, or 0.06 after the last that is allowed, and that change is added. A saddle whose first forces reach 0.15 eV/Å (rms) is also tested by a step off it.", "The values leave out spin–orbit coupling.", "The remaining notes are on the crystal's structure and ground state.", "Without spin–orbit coupling, the gap in r²SCAN of a compound of Pb, Bi or Po can be far wider than the real one, as it is in PbTe and Bi₂Te₃.", "With spin–orbit coupling a gap in r²SCAN is usually too narrow, so it needn't be nearer the real one than the gap without."], "caution": "Some of these results are doubtful; see the notes after them.", "structure": {"origin_choice": 2, "cell": {"a": 7.594, "c": 12.115}, "sites": [["Bi", "4e", 0.25, 0.25, 0.1201], ["Ga", "4c", 0.25, 0.75, 0.75], ["Ga", "4d", 0.25, 0.75, 0], ["S", "16k", 0.0891, 0.5903, 0.6252]], "relaxed_in": "r²SCAN", "starting_structure": "a calculated one from the Materials Project"}, "values": {"barrier_eV": 0.97, "path_crosses_the_crystal": "along ⟨110⟩, or along a like direction in a separate row", "hops_calculated_in_DFT": [{"between": "two S sites", "length_Å": 3.59, "saddle_above_the_lowest_form_eV": 0.94}, {"between": "two S sites", "length_Å": 3.44, "direction": "along ⟨110⟩", "saddle_above_the_lowest_form_eV": 0.97}], "neighbours_of_the_moving_ion": {"at_the_limiting_saddle": "2 Ga at 2.14 Å and 3 S at 3.10 to 3.39 Å", "nearest_other_atom_there": "Bi at 3.38 Å", "nearest_Ga_there_had_they_not_moved": "1.72 Å", "nearest_Ga_when_it_is_on_its_lattice_site": "2 at 2.29 Å"}, "by_the_learned_potential_alone": {"barrier_without_size_correction_eV": null, "energies_along_the_limiting_hop_without_size_correction_eV": [0.0, 0.54, 0.69, 1.13, 1.25, 1.1, 0.7, 0.55, 0.01], "limiting_hop_bows_by_Å": 0.8}}, "ground_state": {"method": "r²SCAN", "program": "dft", "energy_above_hull_meV_per_atom": 0, "magnetic_order": "none"}, "notes_on_the_results": {"notes": ["The barrier isn't corrected for the strain between the defect and its periodic copies, which is often worth 0.1 eV. The potential's correction, from a cell of 224 atoms (19.4 Å), wasn't applied, since its energies, on structures that it relaxed and DFT didn't, shift there against each other by up to 0.52 eV, which is more than strain would explain, so the cell's size may matter more than usual. By a sum over point charges, the charge's interaction with its copies makes the barrier too high by about 0.6 eV divided by the static permittivity, which wasn't calculated.", "On the potential's vacancy and saddle, r²SCAN found forces of 0.24 eV/Å (rms). Relaxing them in r²SCAN moved atoms by up to 1.07 Å. That took 7 steps for the vacancy and 1 step for the saddle.", "No barrier is given for all three directions, since the search in the learned potential failed to reach the saddle of a hop that may decide the barrier, and a second search, in PET-OMat, gave no sound path either.", "The potential's own barrier has no value, since the top of a hop that may decide the barrier changes from 1.25 to 0.73 eV between supercells of 56 and 224 atoms. Taken as they stand, its energies give 1.25 eV in this supercell.", "The search follows a limited number of forms and hops, and can miss a lower path. Of 8 candidate hops, 6 were followed to a saddle."]}, "run_times": {"this_property": ["The learned potential PET-MAD, relaxations and nudged elastic bands for a vacancy's hops (55 atoms, at least 6 paths, minima and saddles relaxed again with 223 atoms): 8.4 min on 16 vCPUs (AMD EPYC).", "The learned potential PET-MAD, finite-difference Hessian to precondition DFT's steps, 3 runs (55 atoms): 32 to 37 s each on 4 vCPUs (AMD EPYC), summing to 1.7 min.", "r²SCAN single point, 12 runs (55 atoms, 1 k-point, charged cell): 18 to 32 s each on 4 vCPUs (AMD EPYC), summing to 4.4 min.", "Together these used 2.6 vCPU-hours."]}}